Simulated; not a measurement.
{"material": "amorphous Si₅₀B₂₂Li₁₈Al₁₀ oxide", "nominal_atomic_percent": {"Al": 3.89, "B": 8.56, "Li": 7.0, "O": 61.09, "Si": 19.46}, "how_its_cells_were_made": "The learned potential PET-MAD-S 1.6 cooled 6 melts of about 103 atoms (starting temperature 4100 to 4500 K) at 110 to 120 K/ps, with its pressure corrected to DFT's, to 45% of their starting temperature, and then to 300 K in a few ps. VASP, in r²SCAN+rVV10 without spin, then relaxed each glass's atoms and volume at 0 K. Springs kept the hot anions from pairing. So fast a quench leaves more disorder than a real glass has, and the composition may really crystallise or unmix.", "cell": "Number 4 of 6. One cell's values scatter about the glass's.", "atoms_in_the_cell": {"Al": 4, "B": 9, "Li": 7, "O": 63, "Si": 20}, "structure": {"method": "A learned potential's quench, last relaxed in r²SCAN+rVV10 by our DFT code.", "cubic_cell_side_angstrom": 11.102, "positions_angstrom": {"Al": [[5.02, 5.96, 1.23], [1.33, 1.31, 9.48], [10.81, 2.68, 3.16], [6.02, 1.81, 10.33]], "B": [[4.19, 1.15, 3.26], [2.01, 2.76, 7.12], [0.24, 6.13, 0.68], [8.26, 3.18, 4.32], [8.2, 9.62, 9.62], [6.44, 3.83, 2.79], [6.29, 0.76, 7.64], [7.14, 8.67, 3.46], [4.7, 4.01, 10.67]], "Li": [[8.68, 2.27, 1.45], [3.09, 1.67, 0.44], [0.23, 1.19, 5.92], [2.29, 4.6, 10.51], [6.18, 5.61, 4.45], [8.18, 6.31, 6.87], [6.67, 8.53, 0.2]], "O": [[4.39, 5.66, 7.59], [10.91, 0.92, 3.95], [8.66, 3.22, 5.64], [2.08, 6.06, 6.35], [0.2, 7.56, 8.22], [9.71, 1.4, 7.25], [5.49, 0.68, 3.21], [3.77, 7.08, 4.62], [9.08, 8.56, 9.11], [7.05, 3.83, 4.03], [8.26, 3.4, 8.19], [1.29, 6.5, 3.86], [8.43, 9.75, 11.09], [3.09, 4.58, 4.4], [5.82, 1.41, 8.71], [1.27, 10.13, 2.72], [7.12, 1.39, 6.73], [0.66, 4.83, 0.42], [0.5, 7.07, 10.84], [4.49, 2.69, 10.75], [9.9, 10.11, 2.21], [2.03, 8.76, 9.62], [6.52, 6.32, 6.06], [7.69, 2.45, 10.63], [5.77, 0.63, 0.51], [3.08, 9.57, 0.81], [6.8, 6.38, 8.55], [9.41, 7.97, 6.5], [9.82, 6.88, 4.2], [5.97, 8.07, 3.78], [3.96, 4.94, 0.25], [10.75, 6.46, 1.84], [1.82, 2.69, 5.74], [4.4, 9.73, 9.56], [7.35, 9.08, 2.15], [5.77, 4.41, 9.9], [10.71, 4.44, 3.68], [10.65, 9.45, 4.61], [1.58, 1.69, 7.79], [10.14, 3.4, 10.02], [7.89, 0.52, 1.95], [4.18, 7.22, 2.01], [8.97, 2.62, 3.35], [5.15, 8.14, 7.61], [1.48, 2.67, 10.61], [8.22, 5.06, 10.27], [10.56, 2.57, 1.37], [3.7, 9.41, 3.37], [5.89, 10.57, 7.38], [8.09, 8.84, 4.4], [2.19, 6.1, 9.03], [8.43, 10.88, 8.93], [5.82, 4.99, 2.46], [10.58, 10.09, 7.57], [6.82, 9.18, 9.49], [3.87, 2.12, 4.14], [6.47, 2.73, 1.96], [3.29, 0.66, 2.32], [10.84, 0.67, 9.58], [2.52, 3.86, 7.77], [1.51, 2.78, 3.13], [2.5, 0.28, 10.19], [6.24, 6.64, 0.12]], "Si": [[4.39, 7.96, 3.41], [8.46, 10.15, 1.52], [3.0, 9.87, 10.31], [2.81, 5.45, 7.64], [6.76, 5.7, 10.01], [0.11, 3.31, 0.13], [6.37, 1.09, 1.91], [9.53, 8.31, 4.9], [5.68, 6.64, 7.35], [8.39, 2.35, 6.96], [10.95, 10.52, 3.39], [2.52, 3.05, 4.29], [2.8, 10.19, 2.27], [10.91, 5.97, 3.41], [1.23, 7.39, 9.44], [8.55, 3.52, 9.79], [2.53, 6.05, 4.78], [5.58, 9.43, 8.49], [9.88, 0.22, 8.4], [10.08, 8.57, 7.88]]}}, "density": {"method": "The volume that VASP's r²SCAN+rVV10 gave after the learned potential's quench.", "known_error": "It was 4% from the measured density (root mean square) in 45 oxide glasses and dense films.", "g_per_cm3": 2.21}, "thermal_conductivity": {"method": "Calculated by the harmonic theory of Allen and Feldman, in r²SCAN+rVV10 without spin, by our plane-wave PAW DFT code. That relaxed the cell's atoms again at its volume, to 0.003 eV/Å, and found its force constants by perturbation theory, at 500 eV and Γ. They were interpolated to 4×4×4 wavevectors, with the long-ranged forces of the Born charges. A mode's diffusivity sums its couplings to the others by the heat flux, and we gave that sum's delta function a Gaussian's standard deviation of 1.5 meV, which is four spacings of the lower half of the modes. The modes have Bose–Einstein statistics, and the structure is frozen at every temperature. Anharmonicity, the long free paths of sound waves, any electrons' heat and a film's interfaces are left out.", "known_error": "It usually reads low, and it failed its check on films. For about 55 bulk oxide glasses at room temperature, it gave a median 0.8 of the measured value, and 0.65 to 1.1 for eight in ten. About a quarter of those were measured as diffusivities, which we multiplied by our own heat capacities. For 19 oxide and nitride films the median was 0.8 too, but that range was 0.5 to 1.6, and it predicted the changes between one laboratory's films no better than assuming none. In–Zn and In–Ga–Zn oxides read 0.45 to 0.75, and no oxide of Hf or Zr could be checked. Other temperatures are nearly unchecked, and the cold values can be much lower still, as Si₃N₄'s was at 100 K.", "at_300_k_w_per_m_k": 0.903, "along_x_y_and_z_at_300_k_w_per_m_k": [0.908, 0.886, 0.916], "by_temperature_w_per_m_k": {"100 K": 0.448, "150 K": 0.625, "200 K": 0.749, "250 K": 0.838, "300 K": 0.903, "400 K": 0.992, "500 K": 1.05, "600 K": 1.08}}, "dielectric_response": {"method": "Perturbation theory in r²SCAN+rVV10 by our DFT code, on a shifted 2×2×2 mesh, with the ions' part from the harmonic modes at Γ. One soft mode can dominate that part in a cell.", "known_error": "These weren't themselves checked against measurements. In 356 oxide cells both constants were a median 2% above those of a method in VASP, whose static constant erred by about 25% against measured oxides. That one was 1.6 to 1.8 times too high for five of nine films with much La or Zr, and only 0.4 to 0.6 of the four highest measured constants, those of Nb₂O₅, SrTa₂O₆, LaLuO₃ and a bismuth borate.", "electronic_dielectric_constant": 2.22, "static_dielectric_constant": 4.94, "mean_born_charges_e": {"Al": 2.67, "B": 2.22, "Li": 1.07, "O": -1.62, "Si": 3.19}}, "run_times": ["r²SCAN+rVV10 relaxation, perturbation theory with a field and Allen–Feldman sums in our DFT code (103 atoms): 538 s on 16 vCPUs (Intel Xeon)."]}